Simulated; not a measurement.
{"material": "amorphous Al₀.₆Dy₀.₄O₁.₅ on GaN", "family": "amorphous insulators on GaN and silicon carbide", "design": {"channel": "GaN", "host": "Al", "guest": "Dy", "share": 0.4, "nitrogen": 0}, "what": "one periodic stack of amorphous Al₀.₆Dy₀.₄O₁.₅ and GaN(0001), with two interfaces", "formula": "Al29Dy19Ga120H18N120O81", "method": "Quenched from the melt with the learned potential PET-MAD, and partly relaxed in r²SCAN (our DFT code) with the channel's inner planes held. The barriers use this stack's line-up, HSE06 edges for the channel, and dielectric-dependent PBE0 edges for the vibrating glass. The channel is two mirrored halves, whose backs are capped with hydrogen and face each other across a gap.", "check_against_measurements": {"summary": "Barriers for holes were compared with 18 photoemission values from three groups, mostly of simple oxides on GaN. A change of insulator within one group's values was 0.63 eV off, against 1.03 eV for predicting no change, but among the metal oxides alone it was hardly better than predicting no change. Barriers for electrons failed the same check (1.6 eV off, no better than no change), and oxynitrides, the interface's own dipole and the other properties are unchecked.", "properties": {"barrier for holes": {"bar": "missed, with an error in a change of 0.63 eV, where 0.5 was allowed and predicting no change gives 1.03", "least_change_taken_as_resolved": "0.65 eV"}}, "failed": {"barrier for electrons": "an error in a change of 1.63 eV, against a bar of 0.50 and 1.60 for predicting no change"}}, "known_limit": "Against 12 measured cases on GaN and SiC, ten of this method's conduction edges were within about 0.8 eV, as often high as low. MgO's was about 3 eV too low, and that of an oxide of Al and Ti 1.5 eV too high. So a change in the barrier for electrons between insulators was no better than predicting none. Where our DFT code holds a lanthanide's 4f shell in the core, it uses pslibrary's PAW files with an added f projector. That projector was set by agreement with VASP, so a repeat in VASP isn't wholly independent.", "caveats": ["The learned potential treated Dy as Y. DFT has Dy with its 4f shell in the core, so the edges leave out any 4f levels.", "By our own rule, a cell is partly crystallised if its cations' strongest Bragg peak is over half a perfect crystal's. Glassy ones have 0.15 to 0.4 of it, and some lie between.", "The hybrid's gaps of these glasses can miss those of real films by about 2 eV either way. Silica's is 9.9 eV against a measured 8.9 (Afanas'ev and Stesmans, 2000), and MgO's barriers on GaN are 2.3 eV for holes and 0.1 for electrons, against a measured 1.2 and 2.8 (Supardan and colleagues, 2019)."], "against_photoemission": "This very pair wasn't compared. In the check's Al₂O₃ on GaN, the insulator's conduction edge over the channel's valence edge is 0.13 eV above the median of 3 series of measurements (whose values span 0.8 eV), and the barrier for holes is within 0.1 eV of the median of 2 series of measurements (whose values span 0.8 eV). In the check's Al₀.₆₄Ti₀.₃₆O₁.₆₈ on GaN, the insulator's conduction edge over the channel's valence edge is 1.55 eV above one group's measured value, and the barrier for holes is 0.66 eV above one group's measured value. This design may miss by another amount.", "quench_ps": 13.8, "partly_crystallised": false, "strongest_bragg_peak_of_the_cations": 0.171, "barriers_ev": {"electrons": 1.977, "holes": 1.394}, "r2scan_gap_at_one_k_point_ev": 2.064, "largest_force_left_ev_angstrom": 0.054, "structure_from_learned_potential": {"lattice_angstrom": [[9.567, 5.524, 0.0], [-9.567, 5.524, 0.0], [0.0, 0.0, 45.961]], "sites_fractional": [["Ga", 0.9965, 0.5011, 0.6099], ["Ga", 0.1684, 0.8403, 0.6105], ["Ga", 0.9922, 0.9937, 0.6113], ["Ga", 0.1645, 0.3343, 0.6034], ["Ga", 0.3274, 0.669, 0.6094], ["Ga", 0.3343, 0.1689, 0.6099], ["Ga", 0.4996, 0.4986, 0.6104], ["Ga", 0.6618, 0.8319, 0.61], ["Ga", 0.4989, 0.0027, 0.6115], ["Ga", 0.6632, 0.3318, 0.6097], ["Ga", 0.8261, 0.6586, 0.6088], ["Ga", 0.8349, 0.1641, 0.6121], ["N", 0.1611, 0.6692, 0.596], ["N", 0.3336, 0.0037, 0.5958], ["N", 0.1613, 0.1636, 0.5977], ["N", 0.3329, 0.5013, 0.5967], ["N", 0.4978, 0.8349, 0.5966], ["N", 0.4978, 0.3329, 0.5954], ["N", 0.6619, 0.6653, 0.5957], ["N", 0.8302, 0.9983, 0.5964], ["N", 0.669, 0.1665, 0.5974], ["N", 0.83, 0.4969, 0.5953], ["N", 0.9959, 0.8301, 0.5971], ["N", 0.9981, 0.3343, 0.5961], ["Ga", 0.1656, 0.6673, 0.5539], ["Ga", 0.3338, 0.0001, 0.5538], ["Ga", 0.166, 0.1644, 0.5536], ["Ga", 0.3353, 0.5019, 0.5533], ["Ga", 0.5003, 0.8344, 0.5541], ["Ga", 0.5002, 0.3333, 0.5536], ["Ga", 0.6662, 0.6668, 0.5537], ["Ga", 0.8328, 0.9999, 0.5542], ["Ga", 0.6668, 0.1663, 0.5546], ["Ga", 0.8328, 0.4996, 0.5534], ["Ga", 0.9997, 0.8326, 0.5542], ["Ga", 0.9977, 0.3332, 0.5532], ["N", 0.0, 0.5, 0.54], ["N", 0.1667, 0.8333, 0.54], ["N", 0.0, 0.0, 0.54], ["N", 0.1667, 0.3333, 0.54], ["N", 0.3333, 0.6667, 0.54], ["N", 0.3333, 0.1667, 0.54], ["N", 0.5, 0.5, 0.54], ["N", 0.6667, 0.8333, 0.54], ["N", 0.5, 0.0, 0.54], ["N", 0.6667, 0.3333, 0.54], ["N", 0.8333, 0.6667, 0.54], ["N", 0.8333, 0.1667, 0.54], ["Ga", 0.0, 0.5, 0.4975], ["Ga", 0.1667, 0.8333, 0.4975], ["Ga", 0.0, 0.0, 0.4975], ["Ga", 0.1667, 0.3333, 0.4975], ["Ga", 0.3333, 0.6667, 0.4975], ["Ga", 0.3333, 0.1667, 0.4975], ["Ga", 0.5, 0.5, 0.4975], ["Ga", 0.6667, 0.8333, 0.4975], ["Ga", 0.5, 0.0, 0.4975], ["Ga", 0.6667, 0.3333, 0.4975], ["Ga", 0.8333, 0.6667, 0.4975], ["Ga", 0.8333, 0.1667, 0.4975], ["N", 0.1667, 0.6667, 0.4835], ["N", 0.3333, 1.0, 0.4835], ["N", 0.1667, 0.1667, 0.4835], ["N", 0.3333, 0.5, 0.4835], ["N", 0.5, 0.8333, 0.4835], ["N", 0.5, 0.3333, 0.4835], ["N", 0.6667, 0.6667, 0.4835], ["N", 0.8333, 1.0, 0.4835], ["N", 0.6667, 0.1667, 0.4835], ["N", 0.8333, 0.5, 0.4835], ["N", 0.0, 0.8333, 0.4835], ["N", 1.0, 0.3333, 0.4835], ["Ga", 0.1667, 0.6667, 0.4409], ["Ga", 0.3333, 1.0, 0.4409], ["Ga", 0.1667, 0.1667, 0.4409], ["Ga", 0.3333, 0.5, 0.4409], ["Ga", 0.5, 0.8333, 0.4409], ["Ga", 0.5, 0.3333, 0.4409], ["Ga", 0.6667, 0.6667, 0.4409], ["Ga", 0.8333, 1.0, 0.4409], ["Ga", 0.6667, 0.1667, 0.4409], ["Ga", 0.8333, 0.5, 0.4409], ["Ga", 0.0, 0.8333, 0.4409], ["Ga", 1.0, 0.3333, 0.4409], ["N", 0.0, 0.5, 0.427], ["N", 0.1667, 0.8333, 0.427], ["N", 0.0, 0.0, 0.427], ["N", 0.1667, 0.3333, 0.427], ["N", 0.3333, 0.6667, 0.427], ["N", 0.3333, 0.1667, 0.427], ["N", 0.5, 0.5, 0.427], ["N", 0.6667, 0.8333, 0.427], ["N", 0.5, 0.0, 0.427], ["N", 0.6667, 0.3333, 0.427], ["N", 0.8333, 0.6667, 0.427], ["N", 0.8333, 0.1667, 0.427], ["Ga", 0.0, 0.5, 0.3844], ["Ga", 0.1667, 0.8333, 0.3844], ["Ga", 0.0, 0.0, 0.3844], ["Ga", 0.1667, 0.3333, 0.3844], ["Ga", 0.3333, 0.6667, 0.3844], ["Ga", 0.3333, 0.1667, 0.3844], ["Ga", 0.5, 0.5, 0.3844], ["Ga", 0.6667, 0.8333, 0.3844], ["Ga", 0.5, 0.0, 0.3844], ["Ga", 0.6667, 0.3333, 0.3844], ["Ga", 0.8333, 0.6667, 0.3844], ["Ga", 0.8333, 0.1667, 0.3844], ["N", 0.1667, 0.6667, 0.3705], ["N", 0.3333, 1.0, 0.3705], ["N", 0.1667, 0.1667, 0.3705], ["N", 0.3333, 0.5, 0.3705], ["N", 0.5, 0.8333, 0.3705], ["N", 0.5, 0.3333, 0.3705], ["N", 0.6667, 0.6667, 0.3705], ["N", 0.8333, 1.0, 0.3705], ["N", 0.6667, 0.1667, 0.3705], ["N", 0.8333, 0.5, 0.3705], ["N", 0.0, 0.8333, 0.3705], ["N", 1.0, 0.3333, 0.3705], ["H", 0.3333, 1.0, 0.3483], ["H", 0.1667, 0.1667, 0.3483], ["H", 0.3333, 0.5, 0.3483], ["H", 0.5, 0.8333, 0.3483], ["H", 0.6667, 0.6667, 0.3483], ["H", 0.6667, 0.1667, 0.3483], ["H", 0.8333, 0.5, 0.3483], ["H", 0.0, 0.8333, 0.3483], ["H", 1.0, 0.3333, 0.3483], ["Ga", 0.0108, 0.5051, 0.0013], ["Ga", 0.1759, 0.8391, 0.001], ["Ga", 0.0002, 0.9958, 0.9981], ["Ga", 0.1678, 0.3366, 0.9941], ["Ga", 0.3361, 0.6712, 0.0011], ["Ga", 0.3357, 0.1718, 0.9972], ["Ga", 0.5037, 0.507, 0.0023], ["Ga", 0.6728, 0.8379, 0.0024], ["Ga", 0.5095, 0.0045, 0.9982], ["Ga", 0.6666, 0.3345, 0.0037], ["Ga", 0.8406, 0.6643, 0.9982], ["Ga", 0.8394, 0.174, 0.0013], ["N", 0.1721, 0.6729, 0.0152], ["N", 0.3433, 0.0086, 0.0126], ["N", 0.1652, 0.1675, 0.0105], ["N", 0.332, 0.5004, 0.0133], ["N", 0.5041, 0.8368, 0.0143], ["N", 0.4991, 0.3361, 0.015], ["N", 0.6766, 0.6712, 0.0141], ["N", 0.8408, 0.0055, 0.0139], ["N", 0.669, 0.1678, 0.0149], ["N", 0.8393, 0.5003, 0.0144], ["N", 0.0045, 0.8347, 0.0137], ["N", 0.0081, 0.3368, 0.0141], ["Ga", 0.1673, 0.6676, 0.0571], ["Ga", 0.3356, 0.0022, 0.0556], ["Ga", 0.1665, 0.1675, 0.0546], ["Ga", 0.3317, 0.4989, 0.0559], ["Ga", 0.5001, 0.8341, 0.0566], ["Ga", 0.4989, 0.333, 0.0569], ["Ga", 0.6686, 0.667, 0.0566], ["Ga", 0.8354, 0.0013, 0.0565], ["Ga", 0.6665, 0.1659, 0.0569], ["Ga", 0.8347, 0.5008, 0.0567], ["Ga", 0.0003, 0.8336, 0.056], ["Ga", 0.0021, 0.3338, 0.0562], ["N", 0.0, 0.5, 0.0704], ["N", 0.1667, 0.8333, 0.0704], ["N", 0.0, 0.0, 0.0704], ["N", 0.1667, 0.3333, 0.0704], ["N", 0.3333, 0.6667, 0.0704], ["N", 0.3333, 0.1667, 0.0704], ["N", 0.5, 0.5, 0.0704], ["N", 0.6667, 0.8333, 0.0704], ["N", 0.5, 0.0, 0.0704], ["N", 0.6667, 0.3333, 0.0704], ["N", 0.8333, 0.6667, 0.0704], ["N", 0.8333, 0.1667, 0.0704], ["Ga", 0.0, 0.5, 0.113], ["Ga", 0.1667, 0.8333, 0.113], ["Ga", 0.0, 0.0, 0.113], ["Ga", 0.1667, 0.3333, 0.113], ["Ga", 0.3333, 0.6667, 0.113], ["Ga", 0.3333, 0.1667, 0.113], ["Ga", 0.5, 0.5, 0.113], ["Ga", 0.6667, 0.8333, 0.113], ["Ga", 0.5, 0.0, 0.113], ["Ga", 0.6667, 0.3333, 0.113], ["Ga", 0.8333, 0.6667, 0.113], ["Ga", 0.8333, 0.1667, 0.113], ["N", 0.1667, 0.6667, 0.1269], ["N", 0.3333, 1.0, 0.1269], ["N", 0.1667, 0.1667, 0.1269], ["N", 0.3333, 0.5, 0.1269], ["N", 0.5, 0.8333, 0.1269], ["N", 0.5, 0.3333, 0.1269], ["N", 0.6667, 0.6667, 0.1269], ["N", 0.8333, 1.0, 0.1269], ["N", 0.6667, 0.1667, 0.1269], ["N", 0.8333, 0.5, 0.1269], ["N", 0.0, 0.8333, 0.1269], ["N", 1.0, 0.3333, 0.1269], ["Ga", 0.1667, 0.6667, 0.1695], ["Ga", 0.3333, 1.0, 0.1695], ["Ga", 0.1667, 0.1667, 0.1695], ["Ga", 0.3333, 0.5, 0.1695], ["Ga", 0.5, 0.8333, 0.1695], ["Ga", 0.5, 0.3333, 0.1695], ["Ga", 0.6667, 0.6667, 0.1695], ["Ga", 0.8333, 1.0, 0.1695], ["Ga", 0.6667, 0.1667, 0.1695], ["Ga", 0.8333, 0.5, 0.1695], ["Ga", 0.0, 0.8333, 0.1695], ["Ga", 1.0, 0.3333, 0.1695], ["N", 0.0, 0.5, 0.1835], ["N", 0.1667, 0.8333, 0.1835], ["N", 0.0, 0.0, 0.1835], ["N", 0.1667, 0.3333, 0.1835], ["N", 0.3333, 0.6667, 0.1835], ["N", 0.3333, 0.1667, 0.1835], ["N", 0.5, 0.5, 0.1835], ["N", 0.6667, 0.8333, 0.1835], ["N", 0.5, 0.0, 0.1835], ["N", 0.6667, 0.3333, 0.1835], ["N", 0.8333, 0.6667, 0.1835], ["N", 0.8333, 0.1667, 0.1835], ["Ga", 0.0, 0.5, 0.226], ["Ga", 0.1667, 0.8333, 0.226], ["Ga", 0.0, 0.0, 0.226], ["Ga", 0.1667, 0.3333, 0.226], ["Ga", 0.3333, 0.6667, 0.226], ["Ga", 0.3333, 0.1667, 0.226], ["Ga", 0.5, 0.5, 0.226], ["Ga", 0.6667, 0.8333, 0.226], ["Ga", 0.5, 0.0, 0.226], ["Ga", 0.6667, 0.3333, 0.226], ["Ga", 0.8333, 0.6667, 0.226], ["Ga", 0.8333, 0.1667, 0.226], ["N", 0.1667, 0.6667, 0.24], ["N", 0.3333, 1.0, 0.24], ["N", 0.1667, 0.1667, 0.24], ["N", 0.3333, 0.5, 0.24], ["N", 0.5, 0.8333, 0.24], ["N", 0.5, 0.3333, 0.24], ["N", 0.6667, 0.6667, 0.24], ["N", 0.8333, 1.0, 0.24], ["N", 0.6667, 0.1667, 0.24], ["N", 0.8333, 0.5, 0.24], ["N", 0.0, 0.8333, 0.24], ["N", 1.0, 0.3333, 0.24], ["H", 0.3333, 1.0, 0.2622], ["H", 0.1667, 0.1667, 0.2622], ["H", 0.3333, 0.5, 0.2622], ["H", 0.5, 0.8333, 0.2622], ["H", 0.6667, 0.6667, 0.2622], ["H", 0.6667, 0.1667, 0.2622], ["H", 0.8333, 0.5, 0.2622], ["H", 0.0, 0.8333, 0.2622], ["H", 1.0, 0.3333, 0.2622], ["O", 0.7884, 0.6427, 0.6491], ["Dy", 0.313, 0.6573, 0.8759], ["O", 0.497, 0.4695, 0.6501], ["Al", 0.4768, 0.0552, 0.7205], ["O", 0.0038, 0.2353, 0.7683], ["O", 0.24, 0.9544, 0.7537], ["O", 0.2523, 0.1815, 0.7731], ["O", 0.7356, 0.9935, 0.7857], ["Dy", 0.8374, 0.3875, 0.9404], ["O", 0.4733, 0.1869, 0.7467], ["O", 0.0656, 0.8199, 0.9075], ["O", 0.5353, 0.9709, 0.7455], ["Al", 0.7187, 0.1965, 0.8763], ["O", 0.7098, 0.1908, 0.9136], ["Dy", 0.0206, 0.5971, 0.8074], ["Dy", 0.4693, 0.7907, 0.6771], ["O", 0.1169, 0.1098, 0.7247], ["Dy", 0.7967, 0.1592, 0.742], ["O", 0.2203, 0.3286, 0.6819], ["O", 0.1839, 0.4123, 0.8695], ["O", 0.6229, 0.5874, 0.8055], ["O", 0.0127, 0.9702, 0.78], ["O", 0.1882, 0.871, 0.6505], ["O", 0.7889, 0.9994, 0.9164], ["O", 0.3534, 0.2687, 0.8686], ["Dy", 0.4881, 0.5667, 0.7532], ["O", 0.5103, 0.3864, 0.6983], ["Al", 0.0257, 0.814, 0.9455], ["O", 0.0364, 0.5075, 0.9614], ["O", 0.6523, 0.2045, 0.711], ["O", 0.2413, 0.0593, 0.8242], ["Al", 0.7142, 0.8272, 0.7198], ["O", 0.6552, 0.3495, 0.9636], ["O", 0.3906, 0.0966, 0.902], ["O", 0.1433, 0.6142, 0.9097], ["O", 0.2822, 0.8631, 0.8633], ["O", 0.4836, 0.0025, 0.651], ["Al", 0.6088, 0.3434, 0.7234], ["Al", 0.803, 0.4617, 0.8569], ["O", 0.9758, 0.1641, 0.8379], ["Al", 0.1758, 0.9781, 0.7888], ["O", 0.9843, 0.6156, 0.8559], ["O", 0.637, 0.293, 0.8669], ["Al", 0.1784, 0.4265, 0.7091], ["O", 0.1212, 0.5621, 0.7674], ["Dy", 0.8138, 0.1911, 0.8138], ["O", 0.8719, 0.1794, 0.6512], ["Dy", 0.3557, 0.9108, 0.9269], ["O", 0.5347, 0.7136, 0.7144], ["Al", 0.3718, 0.3207, 0.6724], ["Dy", 0.8063, 0.8243, 0.794], ["O", 0.6948, 0.554, 0.8646], ["Al", 0.6563, 0.4806, 0.669], ["O", 0.7229, 0.7492, 0.7517], ["Al", 0.2785, 0.1124, 0.7361], ["O", 0.3307, 0.6776, 0.961], ["O", 0.3513, 0.1045, 0.7013], ["Dy", 0.2052, 0.0129, 0.8726], ["Al", 0.3399, 0.0134, 0.6678], ["O", 0.3062, 0.4588, 0.7976], ["O", 0.643, 0.4653, 0.7527], ["Al", 0.0399, 0.34, 0.8484], ["O", 0.3235, 0.529, 0.9146], ["Al", 0.5541, 0.9182, 0.7802], ["Dy", 0.2339, 0.7505, 0.7416], ["Al", 0.0799, 0.1321, 0.7612], ["O", 0.6679, 0.3471, 0.6493], ["Al", 0.0258, 0.6556, 0.8928], ["O", 0.8836, 0.3359, 0.8625], ["O", 0.7025, 0.0645, 0.8538], ["Dy", 0.5087, 0.6865, 0.9354], ["Al", 0.6942, 0.4799, 0.7925], ["O", 0.1664, 0.3612, 0.9537], ["Al", 0.3908, 0.627, 0.8134], ["O", 0.1668, 0.8214, 0.8017], ["O", 0.8468, 0.5264, 0.9032], ["O", 0.9733, 0.9397, 0.9563], ["O", 0.9588, 0.9616, 0.6511], ["O", 0.4786, 0.7346, 0.7827], ["Al", 0.6387, 0.6446, 0.8426], ["O", 0.7639, 0.4764, 0.7004], ["O", 0.88, 0.6605, 0.959], ["Dy", 0.1281, 0.6747, 0.6743], ["O", 0.7282, 0.7262, 0.9156], ["Al", 0.8092, 0.8034, 0.662], ["O", 0.4744, 0.6299, 0.8466], ["O", 0.2376, 0.6051, 0.7035], ["O", 0.9852, 0.3109, 0.7072], ["O", 0.0583, 0.7105, 0.7162], ["O", 0.6819, 0.857, 0.9625], ["Dy", 0.3385, 0.2865, 0.8195], ["Al", 0.3095, 0.8658, 0.8255], ["Dy", 0.2209, 0.3016, 0.906], ["O", 0.3329, 0.1685, 0.6502], ["O", 0.5268, 0.3054, 0.8017], ["O", 0.5346, 0.0037, 0.9575], ["O", 0.8704, 0.6444, 0.7818], ["Al", 0.5124, 0.3625, 0.9508], ["O", 0.2547, 0.4308, 0.7431], ["Al", 0.4912, 0.2646, 0.8872], ["O", 0.8148, 0.7773, 0.6988], ["Dy", 0.9989, 0.1269, 0.6854], ["Dy", 0.8561, 0.6537, 0.7333], ["O", 0.2866, 0.6925, 0.8256], ["Dy", 0.8229, 0.3199, 0.6756], ["Al", 0.7021, 0.0653, 0.9392], ["O", 0.3681, 0.8947, 0.6994], ["O", 0.6621, 0.8175, 0.6506], ["O", 0.3548, 0.2137, 0.958], ["O", 0.9809, 0.4966, 0.6496], ["Al", 0.7113, 0.5694, 0.903], ["O", 0.4616, 0.815, 0.9061], ["O", 0.0389, 0.4012, 0.8126], ["Al", 0.1436, 0.4188, 0.7771], ["O", 0.1868, 0.8581, 0.9609], ["O", 0.7074, 0.2271, 0.7764], ["Al", 0.191, 0.5335, 0.9414], ["O", 0.4654, 0.9923, 0.8018], ["Dy", 0.8564, 0.0009, 0.8701], ["Al", 0.814, 0.8828, 0.9376], ["O", 0.5182, 0.5164, 0.9623], ["O", 0.7763, 0.8183, 0.8415], ["O", 0.7979, 0.0065, 0.7126], ["O", 0.555, 0.4066, 0.9132], ["O", 0.8281, 0.1935, 0.9621], ["O", 0.069, 0.0894, 0.89], ["O", 0.3063, 0.669, 0.6481], ["Al", 0.53, 0.169, 0.783], ["O", 0.7926, 0.4397, 0.8183]]}, "structure_after_r2scan": {"lattice_angstrom": [[9.567, 5.524, 0.0], [-9.567, 5.524, 0.0], [0.0, 0.0, 45.961]], "sites_fractional": [["Ga", 0.9939, 0.4973, 0.6106], ["Ga", 0.1661, 0.837, 0.6107], ["Ga", 0.9903, 0.9911, 0.6118], ["Ga", 0.1629, 0.3321, 0.6042], ["Ga", 0.3266, 0.6665, 0.6099], ["Ga", 0.3325, 0.1652, 0.6103], ["Ga", 0.4973, 0.4952, 0.6108], ["Ga", 0.6596, 0.8291, 0.6107], ["Ga", 0.497, 0.0002, 0.6119], ["Ga", 0.6616, 0.3286, 0.6098], ["Ga", 0.8239, 0.6557, 0.6095], ["Ga", 0.833, 0.1608, 0.6128], ["N", 0.1594, 0.6659, 0.5964], ["N", 0.3315, 0.0006, 0.5958], ["N", 0.1599, 0.1613, 0.5979], ["N", 0.3316, 0.4987, 0.5968], ["N", 0.4963, 0.8327, 0.5968], ["N", 0.496, 0.3298, 0.5956], ["N", 0.6601, 0.6626, 0.5961], ["N", 0.8284, 0.9954, 0.5967], ["N", 0.6677, 0.1639, 0.5975], ["N", 0.8284, 0.4949, 0.5956], ["N", 0.9936, 0.8273, 0.5972], ["N", 0.9962, 0.3312, 0.5964], ["Ga", 0.1653, 0.667, 0.5542], ["Ga", 0.3337, 0.9999, 0.554], ["Ga", 0.1658, 0.1641, 0.5538], ["Ga", 0.3351, 0.5015, 0.5535], ["Ga", 0.5003, 0.8343, 0.5544], ["Ga", 0.5, 0.333, 0.5538], ["Ga", 0.666, 0.6666, 0.554], ["Ga", 0.8324, 0.9996, 0.5545], ["Ga", 0.6668, 0.1659, 0.5548], ["Ga", 0.8327, 0.4996, 0.5537], ["Ga", 0.9993, 0.8322, 0.5545], ["Ga", 0.9975, 0.333, 0.5536], ["N", 0.0, 0.5, 0.54], ["N", 0.1667, 0.8333, 0.54], ["N", 0.0, 0.0, 0.54], ["N", 0.1667, 0.3333, 0.54], ["N", 0.3333, 0.6667, 0.54], ["N", 0.3333, 0.1667, 0.54], ["N", 0.5, 0.5, 0.54], ["N", 0.6667, 0.8333, 0.54], ["N", 0.5, 0.0, 0.54], ["N", 0.6667, 0.3333, 0.54], ["N", 0.8333, 0.6667, 0.54], ["N", 0.8333, 0.1667, 0.54], ["Ga", 0.0, 0.5, 0.4975], ["Ga", 0.1667, 0.8333, 0.4975], ["Ga", 0.0, 0.0, 0.4975], ["Ga", 0.1667, 0.3333, 0.4975], ["Ga", 0.3333, 0.6667, 0.4975], ["Ga", 0.3333, 0.1667, 0.4975], ["Ga", 0.5, 0.5, 0.4975], ["Ga", 0.6667, 0.8333, 0.4975], ["Ga", 0.5, 0.0, 0.4975], ["Ga", 0.6667, 0.3333, 0.4975], ["Ga", 0.8333, 0.6667, 0.4975], ["Ga", 0.8333, 0.1667, 0.4975], ["N", 0.1667, 0.6667, 0.4835], ["N", 0.3333, 1.0, 0.4835], ["N", 0.1667, 0.1667, 0.4835], ["N", 0.3333, 0.5, 0.4835], ["N", 0.5, 0.8333, 0.4835], ["N", 0.5, 0.3333, 0.4835], ["N", 0.6667, 0.6667, 0.4835], ["N", 0.8333, 1.0, 0.4835], ["N", 0.6667, 0.1667, 0.4835], ["N", 0.8333, 0.5, 0.4835], ["N", 0.0, 0.8333, 0.4835], ["N", 1.0, 0.3333, 0.4835], ["Ga", 0.1667, 0.6667, 0.4409], ["Ga", 0.3333, 1.0, 0.4409], ["Ga", 0.1667, 0.1667, 0.4409], ["Ga", 0.3333, 0.5, 0.4409], ["Ga", 0.5, 0.8333, 0.4409], ["Ga", 0.5, 0.3333, 0.4409], ["Ga", 0.6667, 0.6667, 0.4409], ["Ga", 0.8333, 1.0, 0.4409], ["Ga", 0.6667, 0.1667, 0.4409], ["Ga", 0.8333, 0.5, 0.4409], ["Ga", 0.0, 0.8333, 0.4409], ["Ga", 1.0, 0.3333, 0.4409], ["N", 0.0, 0.5, 0.427], ["N", 0.1667, 0.8333, 0.427], ["N", 0.0, 0.0, 0.427], ["N", 0.1667, 0.3333, 0.427], ["N", 0.3333, 0.6667, 0.427], ["N", 0.3333, 0.1667, 0.427], ["N", 0.5, 0.5, 0.427], ["N", 0.6667, 0.8333, 0.427], ["N", 0.5, 0.0, 0.427], ["N", 0.6667, 0.3333, 0.427], ["N", 0.8333, 0.6667, 0.427], ["N", 0.8333, 0.1667, 0.427], ["Ga", 0.0, 0.5, 0.3844], ["Ga", 0.1667, 0.8333, 0.3844], ["Ga", 0.0, 0.0, 0.3844], ["Ga", 0.1667, 0.3333, 0.3844], ["Ga", 0.3333, 0.6667, 0.3844], ["Ga", 0.3333, 0.1667, 0.3844], ["Ga", 0.5, 0.5, 0.3844], ["Ga", 0.6667, 0.8333, 0.3844], ["Ga", 0.5, 0.0, 0.3844], ["Ga", 0.6667, 0.3333, 0.3844], ["Ga", 0.8333, 0.6667, 0.3844], ["Ga", 0.8333, 0.1667, 0.3844], ["N", 0.1667, 0.6667, 0.3705], ["N", 0.3333, 1.0, 0.3705], ["N", 0.1667, 0.1667, 0.3705], ["N", 0.3333, 0.5, 0.3705], ["N", 0.5, 0.8333, 0.3705], ["N", 0.5, 0.3333, 0.3705], ["N", 0.6667, 0.6667, 0.3705], ["N", 0.8333, 1.0, 0.3705], ["N", 0.6667, 0.1667, 0.3705], ["N", 0.8333, 0.5, 0.3705], ["N", 0.0, 0.8333, 0.3705], ["N", 1.0, 0.3333, 0.3705], ["H", 0.3333, 1.0, 0.3483], ["H", 0.1667, 0.1667, 0.3483], ["H", 0.3333, 0.5, 0.3483], ["H", 0.5, 0.8333, 0.3483], ["H", 0.6667, 0.6667, 0.3483], ["H", 0.6667, 0.1667, 0.3483], ["H", 0.8333, 0.5, 0.3483], ["H", 0.0, 0.8333, 0.3483], ["H", 1.0, 0.3333, 0.3483], ["Ga", 0.0105, 0.5049, 0.001], ["Ga", 0.1759, 0.8392, 0.0009], ["Ga", 0.9997, 0.9953, 0.9983], ["Ga", 0.1675, 0.336, 0.9946], ["Ga", 0.3363, 0.6709, 0.0012], ["Ga", 0.3354, 0.1721, 0.9976], ["Ga", 0.5039, 0.5069, 0.0027], ["Ga", 0.6726, 0.8384, 0.0022], ["Ga", 0.508, 0.0037, 0.9981], ["Ga", 0.6666, 0.3341, 0.004], ["Ga", 0.8407, 0.6642, 0.9986], ["Ga", 0.839, 0.1732, 0.0013], ["N", 0.1721, 0.6727, 0.015], ["N", 0.3429, 0.0086, 0.0127], ["N", 0.1649, 0.1671, 0.0108], ["N", 0.3321, 0.5002, 0.0135], ["N", 0.5042, 0.8369, 0.0143], ["N", 0.4995, 0.3364, 0.0153], ["N", 0.6769, 0.6721, 0.0141], ["N", 0.8408, 0.0052, 0.0139], ["N", 0.6685, 0.1671, 0.0149], ["N", 0.8396, 0.5, 0.0145], ["N", 0.005, 0.8349, 0.0138], ["N", 0.0076, 0.3366, 0.0141], ["Ga", 0.1672, 0.6675, 0.0569], ["Ga", 0.3356, 0.0021, 0.0556], ["Ga", 0.1662, 0.1674, 0.0547], ["Ga", 0.3316, 0.4989, 0.056], ["Ga", 0.5001, 0.8341, 0.0565], ["Ga", 0.4988, 0.333, 0.057], ["Ga", 0.6688, 0.6674, 0.0565], ["Ga", 0.8353, 0.0012, 0.0564], ["Ga", 0.6662, 0.1657, 0.0568], ["Ga", 0.8349, 0.5009, 0.0567], ["Ga", 0.0004, 0.8336, 0.0561], ["Ga", 0.002, 0.3339, 0.0561], ["N", 0.0, 0.5, 0.0704], ["N", 0.1667, 0.8333, 0.0704], ["N", 0.0, 0.0, 0.0704], ["N", 0.1667, 0.3333, 0.0704], ["N", 0.3333, 0.6667, 0.0704], ["N", 0.3333, 0.1667, 0.0704], ["N", 0.5, 0.5, 0.0704], ["N", 0.6667, 0.8333, 0.0704], ["N", 0.5, 0.0, 0.0704], ["N", 0.6667, 0.3333, 0.0704], ["N", 0.8333, 0.6667, 0.0704], ["N", 0.8333, 0.1667, 0.0704], ["Ga", 0.0, 0.5, 0.113], ["Ga", 0.1667, 0.8333, 0.113], ["Ga", 0.0, 0.0, 0.113], ["Ga", 0.1667, 0.3333, 0.113], ["Ga", 0.3333, 0.6667, 0.113], ["Ga", 0.3333, 0.1667, 0.113], ["Ga", 0.5, 0.5, 0.113], ["Ga", 0.6667, 0.8333, 0.113], ["Ga", 0.5, 0.0, 0.113], ["Ga", 0.6667, 0.3333, 0.113], ["Ga", 0.8333, 0.6667, 0.113], ["Ga", 0.8333, 0.1667, 0.113], ["N", 0.1667, 0.6667, 0.1269], ["N", 0.3333, 1.0, 0.1269], ["N", 0.1667, 0.1667, 0.1269], ["N", 0.3333, 0.5, 0.1269], ["N", 0.5, 0.8333, 0.1269], ["N", 0.5, 0.3333, 0.1269], ["N", 0.6667, 0.6667, 0.1269], ["N", 0.8333, 1.0, 0.1269], ["N", 0.6667, 0.1667, 0.1269], ["N", 0.8333, 0.5, 0.1269], ["N", 0.0, 0.8333, 0.1269], ["N", 1.0, 0.3333, 0.1269], ["Ga", 0.1667, 0.6667, 0.1695], ["Ga", 0.3333, 1.0, 0.1695], ["Ga", 0.1667, 0.1667, 0.1695], ["Ga", 0.3333, 0.5, 0.1695], ["Ga", 0.5, 0.8333, 0.1695], ["Ga", 0.5, 0.3333, 0.1695], ["Ga", 0.6667, 0.6667, 0.1695], ["Ga", 0.8333, 1.0, 0.1695], ["Ga", 0.6667, 0.1667, 0.1695], ["Ga", 0.8333, 0.5, 0.1695], ["Ga", 0.0, 0.8333, 0.1695], ["Ga", 1.0, 0.3333, 0.1695], ["N", 0.0, 0.5, 0.1835], ["N", 0.1667, 0.8333, 0.1835], ["N", 0.0, 0.0, 0.1835], ["N", 0.1667, 0.3333, 0.1835], ["N", 0.3333, 0.6667, 0.1835], ["N", 0.3333, 0.1667, 0.1835], ["N", 0.5, 0.5, 0.1835], ["N", 0.6667, 0.8333, 0.1835], ["N", 0.5, 0.0, 0.1835], ["N", 0.6667, 0.3333, 0.1835], ["N", 0.8333, 0.6667, 0.1835], ["N", 0.8333, 0.1667, 0.1835], ["Ga", 0.0, 0.5, 0.226], ["Ga", 0.1667, 0.8333, 0.226], ["Ga", 0.0, 0.0, 0.226], ["Ga", 0.1667, 0.3333, 0.226], ["Ga", 0.3333, 0.6667, 0.226], ["Ga", 0.3333, 0.1667, 0.226], ["Ga", 0.5, 0.5, 0.226], ["Ga", 0.6667, 0.8333, 0.226], ["Ga", 0.5, 0.0, 0.226], ["Ga", 0.6667, 0.3333, 0.226], ["Ga", 0.8333, 0.6667, 0.226], ["Ga", 0.8333, 0.1667, 0.226], ["N", 0.1667, 0.6667, 0.24], ["N", 0.3333, 1.0, 0.24], ["N", 0.1667, 0.1667, 0.24], ["N", 0.3333, 0.5, 0.24], ["N", 0.5, 0.8333, 0.24], ["N", 0.5, 0.3333, 0.24], ["N", 0.6667, 0.6667, 0.24], ["N", 0.8333, 1.0, 0.24], ["N", 0.6667, 0.1667, 0.24], ["N", 0.8333, 0.5, 0.24], ["N", 0.0, 0.8333, 0.24], ["N", 1.0, 0.3333, 0.24], ["H", 0.3333, 1.0, 0.2622], ["H", 0.1667, 0.1667, 0.2622], ["H", 0.3333, 0.5, 0.2622], ["H", 0.5, 0.8333, 0.2622], ["H", 0.6667, 0.6667, 0.2622], ["H", 0.6667, 0.1667, 0.2622], ["H", 0.8333, 0.5, 0.2622], ["H", 0.0, 0.8333, 0.2622], ["H", 1.0, 0.3333, 0.2622], ["O", 0.7826, 0.6365, 0.6499], ["Dy", 0.3138, 0.652, 0.8764], ["O", 0.4908, 0.4611, 0.6503], ["Al", 0.4657, 0.0456, 0.721], ["O", 0.0046, 0.2381, 0.7693], ["O", 0.2185, 0.9406, 0.7557], ["O", 0.2421, 0.1707, 0.7755], ["O", 0.7285, 0.0067, 0.7843], ["Dy", 0.8344, 0.3799, 0.9405], ["O", 0.4586, 0.176, 0.7473], ["O", 0.0624, 0.8174, 0.9077], ["O", 0.4934, 0.9423, 0.7471], ["Al", 0.7123, 0.1901, 0.8771], ["O", 0.7024, 0.1832, 0.9143], ["Dy", 0.0213, 0.592, 0.8076], ["Dy", 0.4658, 0.7799, 0.6789], ["O", 0.1034, 0.0995, 0.7271], ["Dy", 0.8029, 0.1673, 0.7434], ["O", 0.2125, 0.3179, 0.6826], ["O", 0.1796, 0.4057, 0.8702], ["O", 0.639, 0.5894, 0.8055], ["O", 0.9985, 0.9648, 0.7837], ["O", 0.1838, 0.8628, 0.6506], ["O", 0.7858, 0.9971, 0.916], ["O", 0.3502, 0.265, 0.8704], ["Dy", 0.4912, 0.5614, 0.7551], ["O", 0.5024, 0.3726, 0.6979], ["Al", 0.0244, 0.8118, 0.9457], ["O", 0.035, 0.5035, 0.9613], ["O", 0.6424, 0.1938, 0.7123], ["O", 0.2364, 0.0577, 0.8264], ["Al", 0.7151, 0.8244, 0.7213], ["O", 0.6554, 0.348, 0.964], ["O", 0.3872, 0.0928, 0.9031], ["O", 0.1499, 0.6202, 0.9106], ["O", 0.2776, 0.8569, 0.8658], ["O", 0.4803, 0.9999, 0.6512], ["Al", 0.5982, 0.3337, 0.7241], ["Al", 0.8045, 0.4566, 0.8581], ["O", 0.9649, 0.1594, 0.8373], ["Al", 0.1634, 0.971, 0.7915], ["O", 0.9858, 0.6083, 0.8564], ["O", 0.6344, 0.2897, 0.8681], ["Al", 0.1777, 0.4201, 0.71], ["O", 0.1419, 0.5704, 0.7694], ["Dy", 0.8058, 0.2045, 0.8151], ["O", 0.8663, 0.1724, 0.6521], ["Dy", 0.3504, 0.9006, 0.9259], ["O", 0.5358, 0.7075, 0.7162], ["Al", 0.3643, 0.3116, 0.6726], ["Dy", 0.7821, 0.8393, 0.7948], ["O", 0.7021, 0.5523, 0.8652], ["Al", 0.6491, 0.4706, 0.6694], ["O", 0.7293, 0.7449, 0.7526], ["Al", 0.2641, 0.0993, 0.7375], ["O", 0.3327, 0.6751, 0.9611], ["O", 0.3353, 0.0888, 0.7024], ["Dy", 0.201, 0.0102, 0.8741], ["Al", 0.334, 0.0043, 0.6683], ["O", 0.3138, 0.4613, 0.7981], ["O", 0.6282, 0.4558, 0.7528], ["Al", 0.0367, 0.3338, 0.8488], ["O", 0.3219, 0.5251, 0.9151], ["Al", 0.5434, 0.9175, 0.7813], ["Dy", 0.2334, 0.7503, 0.7414], ["Al", 0.0711, 0.1252, 0.7638], ["O", 0.6659, 0.3413, 0.6494], ["Al", 0.0287, 0.6549, 0.8929], ["O", 0.8806, 0.3288, 0.8639], ["O", 0.6948, 0.0624, 0.8532], ["Dy", 0.5096, 0.6819, 0.9352], ["Al", 0.6969, 0.4695, 0.7922], ["O", 0.1656, 0.3592, 0.9543], ["Al", 0.3984, 0.6275, 0.8149], ["O", 0.1588, 0.8185, 0.8057], ["O", 0.8504, 0.524, 0.904], ["O", 0.9716, 0.9379, 0.9567], ["O", 0.9551, 0.9575, 0.6514], ["O", 0.5056, 0.7422, 0.7868], ["Al", 0.6435, 0.638, 0.8426], ["O", 0.7554, 0.4665, 0.701], ["O", 0.881, 0.6594, 0.9597], ["Dy", 0.1284, 0.6674, 0.6745], ["O", 0.7299, 0.7234, 0.9163], ["Al", 0.8059, 0.7987, 0.6625], ["O", 0.4758, 0.6157, 0.8476], ["O", 0.2404, 0.5997, 0.7039], ["O", 0.9827, 0.3073, 0.7083], ["O", 0.0542, 0.6983, 0.7156], ["O", 0.6814, 0.8596, 0.9621], ["Dy", 0.3359, 0.2838, 0.8212], ["Al", 0.3061, 0.8643, 0.8278], ["Dy", 0.2165, 0.297, 0.9065], ["O", 0.3285, 0.1609, 0.6506], ["O", 0.5222, 0.3032, 0.8029], ["O", 0.5275, 0.9979, 0.9575], ["O", 0.8711, 0.6027, 0.7782], ["Al", 0.5133, 0.3621, 0.9511], ["O", 0.2565, 0.4245, 0.7438], ["Al", 0.4889, 0.2607, 0.8884], ["O", 0.8194, 0.7843, 0.6993], ["Dy", 0.9904, 0.1166, 0.6872], ["Dy", 0.8534, 0.6454, 0.733], ["O", 0.2997, 0.699, 0.8268], ["Dy", 0.8175, 0.3127, 0.6764], ["Al", 0.6955, 0.0567, 0.9396], ["O", 0.3613, 0.8867, 0.6983], ["O", 0.658, 0.812, 0.6512], ["O", 0.3544, 0.2159, 0.9586], ["O", 0.9766, 0.4888, 0.6502], ["Al", 0.7156, 0.5678, 0.9036], ["O", 0.4646, 0.8106, 0.9059], ["O", 0.0423, 0.4007, 0.8135], ["Al", 0.1512, 0.4193, 0.7777], ["O", 0.186, 0.856, 0.9609], ["O", 0.6953, 0.227, 0.7755], ["Al", 0.1918, 0.5319, 0.9417], ["O", 0.4591, 0.9929, 0.8034], ["Dy", 0.851, 0.9992, 0.8697], ["Al", 0.8141, 0.8832, 0.9373], ["O", 0.5195, 0.5156, 0.9628], ["O", 0.7718, 0.8154, 0.8422], ["O", 0.7899, 0.0044, 0.7153], ["O", 0.5579, 0.4059, 0.9137], ["O", 0.8237, 0.1871, 0.9622], ["O", 0.063, 0.0863, 0.8902], ["O", 0.3067, 0.6622, 0.6486], ["Al", 0.518, 0.1648, 0.7836], ["O", 0.7898, 0.4237, 0.8197]]}, "definitions": "The barrier for holes is the channel's valence edge less the insulator's, and that for electrons is the insulator's conduction edge less the channel's. By our own rule, the glass's valence edge passes over one filled level for every 20 anions, which in oxides usually puts it 0.2 to 0.7 eV under the highest, and with nitrogen can put it further. Its conduction edge passes over up to as many empty levels that are spread over fewer than ten atoms.", "run_times": ["r²SCAN and HSE06 on the channel's crystal in our DFT code (4 atoms): 11 s on 16 vCPUs (Intel Xeon).", "melt, quench and vibrations of the glass with PET-MAD, 6 runs (110 atoms): 1,160 to 1,350 s each on 4 vCPUs (Intel Xeon).", "r²SCAN relaxation of the glass in our DFT code, 6 runs (110 atoms): 170 to 516 s each on 16 vCPUs (Intel Xeon).", "levels of the glass in our DFT code, once with HSE06 and twice with dielectric-dependent PBE0, 6 runs (110 atoms): 285 to 752 s each on 16 vCPUs (Intel Xeon).", "melt and quench of the insulator on the channel with PET-MAD, 10 runs (297 atoms): 552 to 1,743 s each on 16 vCPUs (AMD EPYC, Intel Xeon).", "r²SCAN relaxation of the stack in our DFT code, 10 runs (387 atoms): 544 to 1,242 s each on 16 vCPUs (Intel Xeon)."]}